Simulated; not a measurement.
{"title": "H₂O breaking the Ge–Ge back bond of (*Ge)₂Ge(OH)₂, on Ge(100)-(2×1), with one H on each dimer atom (after 1 H₂O)", "sort": "cleavage of a back bond", "process": "chemical etching, by neutral molecules or atoms in a vacuum, with no ions, light or solvent", "equation": "(*Ge)₂Ge(OH)₂ + H₂O(g) → (*Ge)Ge(OH)₃ + *GeH", "notation": "A star marks an atom that is bound to the rest of the solid, a dot a dangling bond, and (g) one molecule or atom in the gas.", "surface": "Ge(100)-(2×1), with one H on each dimer atom. On the reacting Ge atom, OH took the place of H. The surface had already been through (*Ge)₂(*GeH)Ge(OH) + H₂O(g) → (*Ge)₂Ge(OH)₂ + *GeH₂. Each earlier step gave the lowest such product that a search found, whatever its barrier.", "molecules": ["H₂O, water"], "series": [{"series": "A molecule breaks one of a surface atom's bonds (the proton's relay: none; the surface: Ge(100)-(2×1), with one H on each dimer atom; the site: 1; the bond: to *Ge (a back bond); the atom's end groups: (OH)₂; the atom's bonds to the solid: 2; the earlier steps: 1 × H₂O)", "what_changes": "the etchant", "here": "H₂O"}, {"series": "A molecule breaks one of a surface atom's bonds (the etchant: H₂O; the surface: Ge(100)-(2×1), with one H on each dimer atom; the site: 1; the bond: to *Ge (a back bond); the atom's end groups: (OH)₂; the atom's bonds to the solid: 2; the earlier steps: 1 × H₂O)", "what_changes": "the proton's relay", "here": "none"}, {"series": "A molecule breaks one of a surface atom's bonds (the etchant: H₂O; the proton's relay: none; the atom's end groups: (OH)₂; the atom's bonds to the solid: 2; the earlier steps: 1 × H₂O; the kind of bond: one to the solid)", "what_changes": "the surface and its site, and where an atom has unlike bonds the one that breaks", "here": "Ge(100)-(2×1), with one H on each dimer atom; site 1; (*Ge)₂Ge(OH)₂; bond to *Ge (a back bond)"}, {"series": "A molecule breaks one of a surface atom's bonds (the etchant: H₂O; the proton's relay: none; the surface: Ge(100)-(2×1), with one H on each dimer atom; the site: 1; the atom's end groups at first: (OH); the kind of bond: one to the solid; the earlier steps' gas: H₂O)", "what_changes": "the number of earlier steps on that atom, and where an atom has unlike bonds the one that breaks", "here": "1, (*Ge)₂Ge(OH)₂, bond to *Ge (a back bond)"}], "method": {"slab": "The slab was cut from the bulk crystal, with 7 atomic layers and an H-capped back. The lowest 2 layers and their H are held. For this record DFT relaxed all but the 32 held atoms of the slab's 84 (Ge₅₆H₂₆O₂), in a periodic cell of 11.31 by 11.31 Å at 90° (1.28 nm²) that is 25 Å high. The cell's sides and the held atoms' places were set beforehand, with our DFT code, another plane-wave PAW code.", "dft": "Plane-wave PAW DFT in VASP 6.6.1, with a cutoff of 500 eV, a 2×2 mesh of k-points shifted from Γ by 0.5 and 0.5 of a step, Gaussian smearing of 0.01 eV and a dipole correction. Each gas is one molecule in a box, at the same cutoff. The PAW datasets are VASP's Ge_GW, Ge_d, H_GW and O_GW_new, whose projectors are applied in real space on slabs. Of an element's two, the one with the d shell as valence is for its atoms in the bonds that the search named, those that leave, those bound to N, O or F before the step, and a gas's. Structures were converged on r²SCAN+rVV10's own forces, to 0.03 eV/Å unless a doubt says otherwise, by our optimiser, in which a learned potential only chooses the next point. Each energy is then a single point from a fresh start, with its total moment held at a whole number. Where a closed shell on a slab had orbitals that polarise easily, or a narrow gap, a start with opposed moments was tried too, and a triplet if that won, if the gap was narrow or, in r²SCAN+rVV10, if one atom had filled and empty levels close together. A molecule with a small gap was tried at other total moments. Other methods began from r²SCAN+rVV10's moments, and on a slab kept an open shell's total. The lowest state is given, and that search can miss a lower one. The values in HSE06-D3(BJ), rev-vdW-DF2 and RPBE are such single points on r²SCAN+rVV10's structures, and not those methods' own minima or saddles. RPBE has no dispersion term, so can put a state that dispersion binds, as it does a large adsorbed molecule, far too high. Short launches in RPBE start each run, seed its spins, and print the charges of r²SCAN+rVV10's orbitals, which they then hold still. Their energies and forces, of which VASP can warn, aren't used. HSE06's exact exchange is on VASP's coarser grid (PRECFOCK = Fast), which by an estimate puts about 1% of such cases off by 0.02 to 0.05 eV, or over 10% of a small value.", "search": "Paths were searched with the potential PET-MAD (PET-MAD-S 1.6, learned from r²SCAN without spin), with D3(BJ) added. From 2 choices of reacting atoms it relaxed 108 poses with the bonds half made, tried to climb from 14 of them to saddles, and drove the bonds from 10 other starts, and found 19 paths, repeats included. 4 of the lowest paths were then tried in DFT. The record gives one that runs downhill from the gas if there is one, and otherwise the lowest, preferring those without side reactions. Each saddle has a negative curvature in DFT, and was followed down on both sides. A lower path, or another reaction altogether, may exist. Any barrier between the gas and the path's start wasn't searched for in DFT. Beside those counts, a second search from 34 new starts, with another learned potential, offered DFT one further path. The lowest product was also sought by a second search, from new starts.", "clusters": "A value “on a cluster” is the slab's in HSE06-D3(BJ), plus the named method's less HSE06-D3(BJ)'s on H16Ge6O3, which is cut from each structure around the reacting atoms, with H on its 11 cut bonds. A gas is its own cluster. Those runs are PySCF's, all-electron and scalar-relativistic (X2C), with density fitting and no counterpoise correction. The functionals are in x2c-TZVPPall with added diffuse functions, and the VV10 and rVV10 terms are evaluated on densities that were converged without them. Whatever the cluster leaves out, such as most of a molecule's binding by dispersion, stays the hybrid's. As a test of the cut, the change from r²SCAN+rVV10 to HSE06-D3(BJ) in the barrier differs by 0.02 eV between cluster and slab, or 1% of that value. In six steps of deposition, ωB97M-V's values on a cluster lay a mean 0.07 eV (6%) from its values on the whole slab in our DFT code, mostly binding more, and 0.19 eV (25%) for one adsorption.", "zero_point_terms": "They are harmonic, from the vibrations of 14 atoms at and around the reacting bonds, with all the others held. DFT's are from central differences of 0.03 Å, which soften the turning of an X–H, so that a free H₂'s or HF's reads up to about 200i cm⁻¹. "}, "known_errors": ["Where 17 saddles from the same search were set against experiments, mostly for small molecules on silicon and metals, r²SCAN+rVV10's energy from the gas was off by 0.38 eV on average (70% of their mean size), and too low in 16. Against seven measured activation energies of eliminations from silanes, halodisilanes and germanes in the gas, r²SCAN+rVV10 with zero-point terms was off by 0.18 eV on average (8%), and missed our mark on the changes between like reactions (0.28 eV off, or about 100% of their mean size). On those molecules ωB97M-V (7%) and CCSD(T) (5%) met our marks. The highest step of one atom's removal didn't predict the measured activation energies of eight whole etches of Si and SiO₂, and missed our mark. Three of those, all by halogens or their atoms, had a stage for which no path to a stable product was found, and the other five were off by 0.8 eV on average (about 80%). These checks, and any counts of repeated searches, are from calculations in our DFT code, another code. The quickest 26 of 28 steps that were searched afresh in both codes had the same sort of outcome, though in one a search found only a part of the path. Their r²SCAN+rVV10 barriers and other energies differed by a mean 0.018 eV (under 2%), and by at most 0.05 eV but for two reaction energies (0.13 and 0.28 eV), whose searches probably found different products. The other 2 weren't compared.", "In a random 44 steps with a whole barrier, a harder search from another seed moved that by a mean 0.04 eV (3%), and lowered no highest saddle by over 0.05 eV, but in two it found only a barrier 0.3 or 0.5 eV (5 or 48%) higher. Of eight with a partial or stray path, it lowered one by 1.05 eV (75% of those barriers' mean). Of 11 with no barrier, it gave a saddle in one. ", "Energies are electronic ones, extrapolated to no smearing, with no zero-point, thermal or entropy terms and no spin–orbit coupling. They hold for this slab and coverage, and the slab's size wasn't varied for this case.", "A surface that earlier steps prepared may not be in its lowest form. "], "reacting_bonds": {"mechanism_searched": "The reacting Ge atom gains OH, and the Ge atom from which it parts gains H.", "site_and_mechanism": "directly", "bonds_to_form": ["Ge49–O85", "Ge41–H86"], "bonds_to_break": ["O85–H86", "Ge49–Ge41"]}, "outcome": "One saddle was found on the path.", "values": [{"quantity": "barrier", "definition": "The energy of the saddle less that of the adsorbed complex. The path itself starts 0.13 eV above the latter, and no barrier between those two was calculated.", "eV": {"r²SCAN+rVV10": 1.58, "HSE06-D3(BJ)": 1.72, "rev-vdW-DF2": 1.57, "RPBE": 1.66, "ωB97M-V on a cluster": 1.73}, "agreement": "The slab's 3 methods with dispersion span 0.15 eV, or 9% of r²SCAN+rVV10's value.", "zero_point_term_to_add_eV": {"r²SCAN+rVV10": -0.18}}, {"quantity": "saddle's energy from the gas", "definition": "The energy of the saddle less that of the reactants apart. It's negative where the saddle lies below the gas's level.", "eV": {"r²SCAN+rVV10": 1.07, "HSE06-D3(BJ)": 1.24, "rev-vdW-DF2": 1.09, "RPBE": 1.44, "ωB97M-V on a cluster": 1.27}, "agreement": "The slab's 3 methods with dispersion agree on the sign, and span 0.17 eV, or 16% of r²SCAN+rVV10's value. RPBE, without dispersion, has the same sign as r²SCAN+rVV10.", "zero_point_term_to_add_eV": {"r²SCAN+rVV10": -0.07}}, {"quantity": "reverse barrier", "definition": "The energy of the saddle less that of the path's end.", "eV": {"r²SCAN+rVV10": 0.9, "HSE06-D3(BJ)": 0.93, "rev-vdW-DF2": 0.8, "RPBE": 0.75, "ωB97M-V on a cluster": 1.11}, "agreement": "The slab's 3 methods with dispersion span 0.13 eV, or 14% of r²SCAN+rVV10's value.", "zero_point_term_to_add_eV": {"r²SCAN+rVV10": -0.07}}, {"quantity": "adsorption energy", "definition": "The energy of the adsorbed complex less that of the reactants apart. It's negative where the gas binds, before it reacts. Only places near the reacting sites were searched.", "eV": {"r²SCAN+rVV10": -0.51, "HSE06-D3(BJ)": -0.48, "rev-vdW-DF2": -0.48, "RPBE": -0.22, "ωB97M-V on a cluster": -0.46}, "agreement": "The slab's 3 methods with dispersion agree on the sign, and span 0.03 eV, or 6% of r²SCAN+rVV10's value. RPBE, without dispersion, has the same sign as r²SCAN+rVV10.", "zero_point_term_to_add_eV": {"r²SCAN+rVV10": 0.11}}, {"quantity": "reaction energy", "definition": "The energy of the path's end less that of the reactants apart. It's negative where the step releases energy. The product is the minimum in which this path ends, and may not be the lowest.", "eV": {"r²SCAN+rVV10": 0.17, "HSE06-D3(BJ)": 0.31, "rev-vdW-DF2": 0.29, "RPBE": 0.68, "ωB97M-V on a cluster": 0.16}, "agreement": "The slab's 3 methods with dispersion agree on the sign, and span 0.14 eV, or 82% of r²SCAN+rVV10's value. RPBE, without dispersion, has the same sign as r²SCAN+rVV10.", "zero_point_term_to_add_eV": {"r²SCAN+rVV10": 0.0}}], "rate_constants": {"about": "log₁₀ of rates in s⁻¹ over one saddle at one site, by harmonic transition-state theory. Each takes its method's energies, and r²SCAN+rVV10's quantum vibrations of the atoms that the zero-point terms cover, with those under 50 cm⁻¹ raised to that. The spread is that of the methods with dispersion. It isn't the whole error, since tunnelling, other paths, anharmonic motion and the other atoms' entropy are left out. None is given where a barrier is too low for the theory, or from a molecule that the method binds by under 3kT. They haven't been checked against measurements, and aren't rates of growth or etching.", "tables": [{"of": "From the gas over the saddle. It's for a free site and an ideal gas at 1 Torr, and holds while adsorbed molecules mostly desorb again. None is given where they would mostly fill the site.", "rates": [{"celsius": 25, "log10_per_second": {"r²SCAN+rVV10": -13.9, "HSE06-D3(BJ)": -16.8, "rev-vdW-DF2": -14.2, "RPBE": -20.1, "ωB97M-V on a cluster": -17.4}, "spread_in_decades": 3.5}, {"celsius": 250, "log10_per_second": {"r²SCAN+rVV10": -6.8, "HSE06-D3(BJ)": -8.4, "rev-vdW-DF2": -6.9, "RPBE": -10.3, "ωB97M-V on a cluster": -8.7}, "spread_in_decades": 1.9}, {"celsius": 600, "log10_per_second": {"r²SCAN+rVV10": -2.8, "HSE06-D3(BJ)": -3.8, "rev-vdW-DF2": -2.9, "RPBE": -4.9, "ωB97M-V on a cluster": -4.0}, "spread_in_decades": 1.2}]}, {"of": "From the adsorbed complex over the saddle. The molecule can desorb instead, so this doesn't rank gases by how readily they react.", "rates": [{"celsius": 25, "log10_per_second": {"r²SCAN+rVV10": -11.0, "HSE06-D3(BJ)": -13.2, "rev-vdW-DF2": -10.7, "RPBE": -12.2, "ωB97M-V on a cluster": -13.5}, "spread_in_decades": 2.8}, {"celsius": 250, "log10_per_second": {"r²SCAN+rVV10": -0.6, "HSE06-D3(BJ)": -1.9, "rev-vdW-DF2": -0.5, "RPBE": null, "ωB97M-V on a cluster": -2.1}, "spread_in_decades": 1.6}, {"celsius": 600, "log10_per_second": {"r²SCAN+rVV10": 4.9, "HSE06-D3(BJ)": 4.1, "rev-vdW-DF2": 5.0, "RPBE": null, "ωB97M-V on a cluster": 4.0}, "spread_in_decades": 1.0}]}, {"of": "Backwards from the path's end over the saddle.", "rates": [{"celsius": 25, "log10_per_second": {"r²SCAN+rVV10": -1.0, "HSE06-D3(BJ)": -1.5, "rev-vdW-DF2": 0.7, "RPBE": 1.4, "ωB97M-V on a cluster": -4.5}, "spread_in_decades": 5.2}, {"celsius": 250, "log10_per_second": {"r²SCAN+rVV10": 5.2, "HSE06-D3(BJ)": 4.9, "rev-vdW-DF2": 6.2, "RPBE": 6.6, "ωB97M-V on a cluster": 3.2}, "spread_in_decades": 3.0}, {"celsius": 600, "log10_per_second": {"r²SCAN+rVV10": 8.5, "HSE06-D3(BJ)": 8.3, "rev-vdW-DF2": 9.1, "RPBE": 9.3, "ωB97M-V on a cluster": 7.3}, "spread_in_decades": 1.8}]}]}, "notes": ["A separate search over sites and conformers found no product of this equation alone that lies more than 0.05 eV below this path's."], "states": {"about": "All of these are r²SCAN+rVV10's, unless a key names another method. An atom's number is its place in the cell, and a bonded neighbour is any atom within about 1.3 times the sum of the covalent radii, which at a saddle can be a mere contact. Energies count from the surface before the step, with any arriving gas far away. An imaginary wavenumber is from DFT's curvature along a direction that the optimiser's model gave, so its size is roughly a lower limit. Stiff vibrations are the harmonic ones above 1300 cm⁻¹, of the atoms around the reacting bonds alone. A slab's gap and edges are those of the whole thin slab at its k-points, surface states and underside included, so they aren't the material's own. Those points omit Γ, so they can overstate even the slab's gap, and serve only to compare states. Where a molecule has no bound empty level, its LUMO is a state of its box. The dipole is the whole cell's, and is positive where its positive end is on top. Bader's charges are left out where their basins were doubtful, and on a slab with covalent bonds between like atoms, where their signs can mislead. Hirshfeld's are on another scale, and are usually several times smaller. ", "in_order": [{"state": "the surface before the step", "is": "a minimum", "lengths_Å": {"Ge49–Ge41": 2.45}, "stiff_vibrations_per_cm": [2085, 3700, 3781], "bonded_neighbours_Å": {"Ge41": "Ge36 2.44, Ge56 2.44, Ge49 2.45, Ge33 2.47", "Ge49": "O82 1.79, O80 1.80, Ge41 2.45, Ge42 2.45"}, "hirshfeld_charges_e": {"Ge41": -0.01, "Ge49": 0.31}, "gap_eV": {"r²SCAN+rVV10": 1.44, "HSE06-D3(BJ)": 1.81}, "band_edges_from_the_vacuum_eV": {"r²SCAN+rVV10": {"highest_filled": -4.94, "lowest_empty": -3.51}, "HSE06-D3(BJ)": {"highest_filled": -5.14, "lowest_empty": -3.34}}, "dipole_e_Å": -0.07}, {"state": "the arriving gas", "is": "a molecule of H₂O", "lengths_Å": {"O85–H86": 0.96}, "stiff_vibrations_per_cm": [1629, 3778, 3882], "bonded_neighbours_Å": {"O85": "H86 0.96, H87 0.96", "H86": "O85 0.96"}, "hirshfeld_charges_e": {"O85": -0.31, "H86": 0.15}, "homo_lumo_gap_eV": {"r²SCAN+rVV10": 7.19, "HSE06-D3(BJ)": 7.95}}, {"state": "the adsorbed complex", "is": "a minimum off the path, the lowest that was found with the gas whole, which may lie at another site", "energy_eV": -0.51, "lengths_Å": {"O85–H86": 0.96, "O85–H81": 1.84, "H87–O82": 1.85}, "stiff_vibrations_per_cm": [1639, 2086, 3411, 3535, 3672, 3837], "bonded_neighbours_Å": {"H81": "O80 0.98", "O82": "H84 0.97, Ge49 1.82", "O85": "H86 0.96, H87 0.98", "H86": "O85 0.96", "H87": "O85 0.98"}, "hirshfeld_charges_e": {"H81": 0.1, "O82": -0.29, "O85": -0.27, "H86": 0.17, "H87": 0.12}, "gap_eV": {"r²SCAN+rVV10": 1.44, "HSE06-D3(BJ)": 1.81}, "dipole_e_Å": 0.1}, {"state": "the path's start", "is": "a minimum", "energy_eV": -0.38, "lengths_Å": {"Ge49–O85": 3.51, "Ge41–H86": 4.21, "O85–H86": 0.96, "Ge49–Ge41": 2.46}}, {"state": "the saddle", "is": "a saddle", "energy_eV": 1.07, "lengths_Å": {"Ge49–O85": 1.89, "Ge41–H86": 1.8, "O85–H86": 1.21, "Ge49–Ge41": 3.85}, "angles_deg": {"H86–O85–Ge49": 100, "Ge41–Ge49–O85": 50, "O85–H86–Ge41": 177, "Ge49–Ge41–H86": 28}, "imaginary_wavenumber_per_cm": 676, "stiff_vibrations_per_cm": [1312, 2063, 3604, 3717, 3788], "bonded_neighbours_Å": {"Ge41": "H86 1.80, Ge56 2.44, Ge36 2.45, Ge33 2.47", "Ge49": "O82 1.77, O80 1.78, O85 1.89, Ge42 2.44", "O85": "H87 0.97, H86 1.21, Ge49 1.89", "H86": "O85 1.21, Ge41 1.80"}, "hirshfeld_charges_e": {"Ge41": -0.06, "Ge49": 0.44, "O85": -0.19, "H86": 0.03}, "gap_eV": {"r²SCAN+rVV10": 1.35, "HSE06-D3(BJ)": 1.72}, "dipole_e_Å": -0.01}, {"state": "the path's end", "is": "a minimum", "energy_eV": 0.17, "lengths_Å": {"Ge49–O85": 1.79, "Ge41–H86": 1.54, "O85–H86": 2.44, "Ge49–Ge41": 3.75}, "stiff_vibrations_per_cm": [2026, 2090, 3715, 3720, 3788], "bonded_neighbours_Å": {"Ge41": "H86 1.54, Ge36 2.42, Ge56 2.43, Ge33 2.46", "Ge49": "O82 1.78, O80 1.79, O85 1.79, Ge42 2.44", "O85": "H87 0.97, Ge49 1.79", "H86": "Ge41 1.54"}, "hirshfeld_charges_e": {"Ge41": 0.06, "Ge49": 0.43, "O85": -0.29, "H86": -0.08}, "gap_eV": {"r²SCAN+rVV10": 1.49, "HSE06-D3(BJ)": 1.86}, "dipole_e_Å": -0.17}]}, "structures": {"about": "Positions in Å of the reacting groups and the atoms that hold them, with the vacuum along +z. The minima and saddles are r²SCAN+rVV10's. The slab is periodic in its plane, so two bonded atoms may be printed a cell apart.", "the path's start": "Ge33 2.79 5.65 12.74; Ge36 5.70 2.88 12.53; Ge41 4.26 4.15 14.06; Ge42 7.16 7.06 13.97; Ge49 5.65 5.72 15.33; Ge56 3.37 2.26 15.33; O80 4.47 6.92 16.02; O82 6.32 5.20 16.91; O85 2.36 5.26 16.46; H86 1.81 5.46 17.22; H87 3.06 5.94 16.46", "the saddle": "Ge33 2.84 5.57 12.69; Ge36 5.68 2.89 12.56; Ge41 4.37 4.26 14.12; Ge42 7.23 7.16 14.02; Ge49 6.26 6.86 16.24; Ge56 3.37 2.33 15.23; O80 5.86 8.48 16.85; O82 7.17 6.13 17.56; O85 4.55 6.09 16.50; H86 4.51 5.36 15.54; H87 3.85 6.77 16.43", "the path's end": "Ge33 2.85 5.67 12.73; Ge36 5.68 2.80 12.45; Ge41 4.31 4.11 13.96; Ge42 7.15 7.15 14.06; Ge49 5.82 6.80 16.08; Ge56 3.39 2.30 15.29; O80 5.68 8.45 16.78; O82 6.57 5.90 17.41; O85 4.07 6.42 15.97; H86 5.43 4.80 14.75; H87 3.63 6.95 16.65"}, "run_times": ["relaxations with the learned potential PET-MAD and D3(BJ), 2 runs (81 to 84 atoms): 99 to 246 s each on 8 vCPUs (AMD EPYC).", "search for the lowest product with the learned potential PET-MAD and D3(BJ), 2 runs (84 to 87 atoms): 434 to 632 s each on 16 vCPUs (AMD EPYC).", "search for the step's paths with the learned potential PET-MAD and D3(BJ) (87 atoms): 2,624 s on 16 vCPUs (AMD EPYC).", "starts for a second search with the learned potential PET-MAD and D3(BJ) (87 atoms): 285 s on 8 vCPUs (AMD EPYC).", "searches for saddles and their ends with a learned potential, and not DFT (87 atoms): 30 s on one shared H100.", "single points on a second search's paths with the learned potential PET-MAD and D3(BJ) (87 atoms): 62 s on 4 vCPUs (AMD EPYC).", "first guesses at the step's saddles with the learned potential PET-MAD and D3(BJ) (87 atoms): 352 s on 16 vCPUs (AMD EPYC).", "relaxations with a learned potential, and not DFT (87 atoms): 56 s on one shared H100.", "checks of the proposed structures with the learned potential PET-MAD and D3(BJ) (87 atoms): 17 s on 8 vCPUs (AMD EPYC).", "single points of a molecule or a capped cluster in HSE06-D3(BJ), ωB97M-V, r²SCAN+rVV10, in a triple-zeta basis, in PySCF, 4 runs (22 to 25 atoms): 238 to 322 s each on 16 vCPUs (AMD EPYC, Intel Xeon).", "single points of a molecule or a capped cluster in HSE06-D3(BJ), ωB97M-V, r²SCAN+rVV10, in a triple-zeta basis, in PySCF (3 atoms): 12 s on 8 vCPUs (AMD EPYC)."]}